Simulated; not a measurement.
{"formula": "KScSn2Cl8", "space_group": "P-1", "property": "relaxed structure and formation energy", "method": {"name": "r²SCAN+rVV10", "program": "dft"}, "notes": ["The values with spin–orbit coupling rest on a further run, with no atom moved. All the others leave it out.", "The hull is built from a list of measured and predicted phases of these elements, in the same method. Most of those were relaxed by a learned potential and then loosely by DFT, which in a few left the potential's cell as it was.", "In our tests the cohesive energies of 22 transition metals missed by 0.4 eV per atom on average, and a compound carries its elements' errors in proportion.", "A label such as Cl1 counts that element's sites, in the structure's order.", "Our list of phases has no other structure of this formula, so none was compared.", "The gap of a halide in r²SCAN+rVV10 is typically 25 to 35% too narrow, by our tests."], "caution": "Some of these results are doubtful; see the notes after them.", "values": {"formation_energy_eV_per_atom": -1.814, "energy_above_hull_meV_per_atom": 32, "cohesive_energy_eV_per_atom": 3.69, "band_gap_eV": 3.28, "gap_is_direct": false, "least_direct_gap_eV": 3.39, "density_g_per_cm3": 3.11, "volume_Å3_per_atom": 26.89, "magnetic_order": "none", "formation_energy_with_spin_orbit_eV_per_atom": -1.809, "band_gap_with_spin_orbit_eV": 3.25, "least_direct_gap_with_spin_orbit_eV": 3.38, "dimensions_of_bonding": 3, "is_polar": false, "nearest_neighbours_Å": {"Sc–Cl": 2.45, "Sn–Cl": 2.56, "K–Cl": 3.06}, "neighbours": {"K": "8 Cl (6 at 3.06 to 3.25 and 2 at 3.70 Å) [2 more Cl at 3.99 Å]", "Sc": "6 Cl (2 at 2.45, 2 at 2.48 and 2 at 2.55 Å) [ScCl₆ octahedron, angles 86 to 94°]", "Sn": "6 Cl (4 at 2.56 to 2.87 and 2 at 3.25 to 3.31 Å) [2 more Cl at 3.69 to 3.71 Å]", "Cl1": "1 Sc at 2.45 Å, 1 K at 3.06 Å and 2 Sn at 3.25 and 3.31 Å", "Cl2": "1 Sc at 2.48 Å, 1 Sn at 2.85 Å (Sc–Cl–Sn 146°) and 1 K at 3.70 Å", "Cl3": "1 Sc at 2.55 Å, 1 Sn at 2.67 Å (Sc–Cl–Sn 100°) and 1 K at 3.14 Å", "Cl4": "2 Sn at 2.56 and 2.87 Å (105° apart) and 1 K at 3.25 Å"}, "shortest_distances_of_other_pairs_Å": {"Sc–Sn": 3.99}, "lowest_mixture_of_other_formulas": [{"formula": "KSn2Cl5", "space_group": "I4/mcm", "share_of_atoms": 0.667, "formation_energy_eV_per_atom": -1.514, "structure_is_from": "the Materials Project"}, {"formula": "ScCl3", "space_group": "R-3", "share_of_atoms": 0.333, "formation_energy_eV_per_atom": -2.51, "structure_is_from": "the Materials Project"}], "energy_above_that_mixture_meV_per_atom": 32}, "structure": {"cell": {"a": 6.003, "b": 6.923, "c": 8.051, "alpha": 92.63, "beta": 104.48, "gamma": 93.48}, "sites": [["K", "1a", 0, 0, 0], ["Sc", "1b", 0, 0, 0.5], ["Sn", "2i", 0.5309, 0.5751, 0.2669], ["Cl", "2i", 0.211, 0.2156, 0.3495], ["Cl", "2i", 0.1562, 0.7144, 0.3846], ["Cl", "2i", 0.3408, 0.0552, 0.7645], ["Cl", "2i", 0.2497, 0.6004, -0.0265]], "relaxed_in": "r²SCAN+rVV10", "before_relaxation": {"source": "a calculated one from the Alexandria database", "space_group": "P-1", "cell": {"a": 6.342, "b": 6.861, "c": 8.691, "alpha": 93.85, "beta": 90.97, "gamma": 92.81}, "sites": [["K", "1a", 0, 0, 0], ["Sc", "1b", 0, 0, 0.5], ["Sn", "2i", 0.4907, 0.5301, 0.2572], ["Cl", "2i", 0.209, 0.1727, 0.307], ["Cl", "2i", 0.2174, 0.7005, 0.4598], ["Cl", "2i", 0.2557, 0.1256, 0.7169], ["Cl", "2i", 0.2791, 0.6368, 0.0254]]}}, "notes_on_the_results": {"notes": ["DFT reaches this structure both by itself and after a learned potential has taken the relaxation's first steps. No distortion of lower symmetry was looked for, except any that an order of spins or orbitals brings, so the crystal may be unstable against one.", "The crystal's relaxation moved far from the starting structure.", "Through its 6 Cl, Sc shares edges with 2 Sn, and corners with 4 Sn. Through its 6 Cl, Sn shares edges with 1 Sc and 2 Sn, and corners with 2 Sc. That count leaves out K.", "The formation energy is relative to bcc K, hcp Sc (ferromagnetic in r²SCAN+rVV10, unlike the real metal; the moments lower that metal by about 40 meV per Sc atom), grey Sn and Cl₂ molecules.", "No moments survive from a start with parallel spins.", "The band gap is indirect, from the zone-boundary point k = (0.5, 0, −0.5) to the zone-boundary point k = (−0.5, 0.5, 0.5). The least direct gap lies at the zone-boundary point k = (0.5, 0, −0.5). Here k is in the reciprocal axes of the conventional cell."], "on_the_method": {"known_error": "On compounds with a large volume per atom in our tests, it missed measured formation enthalpies by 0.06 eV per atom and volumes by 1.7% on average. Its competing phases and elements may have used any of our builds. Put on one zero, their energies agreed within 0.13 meV per atom in nine of ten, but about one magnetic run in fifty ended in another state."}}, "run_times": {"relaxation_and_ground_state": ["The learned potential PET-MAD, first guess at the structure, which DFT may not use (12 atoms): 16 s on 4 vCPUs (Intel Xeon).", "r²SCAN+rVV10 single point, 2 runs (12 atoms, spin-polarised): 8 s (30 k-points) and 12 s (32 k-points) on 16 vCPUs (Intel Xeon).", "r²SCAN+rVV10 single point (12 atoms, 24 k-points): 9 s on 4 vCPUs (Intel Xeon).", "r²SCAN+rVV10 relaxation, 4 runs (12 atoms): from 5 s (24 k-points, 2 steps) to 14 s (120 k-points, 2 steps) on 16 vCPUs (Intel Xeon), summing to 45 s.", "r²SCAN+rVV10 single point with band energies, 3 runs (12 atoms, 36 k-points): from 6 s (bands at 30 k-points) to 8 s (bands at 141 k-points) on 16 vCPUs (Intel Xeon), summing to 21 s.", "r²SCAN+rVV10+SOC single point with band energies (12 atoms, 24 k-points, bands at 11 k-points): 11 s on 16 vCPUs (Intel Xeon).", "Together these used 28 vCPU-minutes."]}}